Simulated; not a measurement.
{"formula": "In0.892Ga0.108P", "space_group": "F-43m", "property": "random alloy", "of": {"alloy": "In1-xGaxP", "x": 0.108}, "method": {"name": "r²SCAN+rVV10 on a special quasirandom cell of 130 atoms, at 0 K and without the entropy of mixing; the gap is HSE06's without spin–orbit coupling, self-consistent on one k-point, plus what a dense mesh adds in the end members, and with degenerate band edges averaged", "program": "The DFT code, and icet 4.0 for the arrangement", "known_error": "In our tests on 14 alloys of tetrahedral semiconductors, the gap (with spin–orbit coupling, where that was calculated) was on average 0.2 eV narrower than the measured one (mostly at low temperature); outside the nitrides the bowing was on average 0.1 eV off, and usually too small; and six alloys' interaction parameters lay on average 0.03 eV from those fitted to phase diagrams, usually above."}, "notes": ["The gap with spin–orbit coupling is HSE06's, less the 0.03 eV that the coupling takes from the end members' gaps in r²SCAN+rVV10, in proportion.", "The distances are means over each shared site's 4 nearest atoms.", "Our list of phases has no other structure of this formula, so none was compared."], "structure": {"cell": {"a": 5.837}, "sites": [[{"In": 0.892, "Ga": 0.108}, "4a", 0, 0, 0], ["P", "4c", 0.25, 0.25, 0.25]], "relaxed_in": "r²SCAN+rVV10", "starting_structure": "one between the relaxed InP and GaP, both begun in the structure of InP, which is a measured one from the Crystallography Open Database"}, "values": {"band_gap_eV": 1.52, "band_gap_with_spin_orbit_eV": 1.49, "gap_type": "direct", "valence_top_at": "Γ", "conduction_bottom_at": "Γ", "bowing_at_this_x_eV": 0.62, "end_members_gaps_in_this_structure_eV": {"InP": 1.42, "GaP": 2.25}, "mixing_energy_meV_per_atom": 7.7, "interaction_parameter_eV_per_shared_site": 0.159, "formation_energy_eV_per_atom": -0.362, "density_g_per_cm3": 4.71, "volume_Å3_per_atom": 24.85, "volume_above_vegards_law_percent": -0.1, "mean_nearest_neighbour_distances_Å": {"In–P": 2.55, "Ga–P": 2.39}}, "ground_state": {"method": "r²SCAN+rVV10", "program": "dft", "energy_above_hull_meV_per_atom": 8}, "notes_on_the_results": {"notes": ["The bowing is of the gap at Γ, which is 1.42 eV in InP and 2.87 in GaP.", "The structure is the supercell's average, in InP's symmetry, and the atoms lie up to 0.24 Å from its sites. A learned potential took the relaxation's first steps, and DFT finished it.", "The formation energy is relative to fcc In, α-Ga and black P (measured enthalpies start from red P or else from white P, which lies higher)."]}, "run_times": {"this_property": ["r²SCAN+rVV10 single point, 6 runs (2 atoms): from 2 s (9×9×9 k-mesh) to 16 s (520 k-points) on 4 vCPUs, summing to 41 s.", "r²SCAN+rVV10 relaxation, 2 runs (2 atoms, 6×6×6 k-mesh, 4 steps): 4 to 5 s each on 4 vCPUs.", "r²SCAN+rVV10 relaxation (130 atoms, 2×2×2 k-mesh, 3 steps): 16 min on 16 vCPUs (AMD EPYC).", "r²SCAN+rVV10 single point with band energies, 7 runs (2 atoms): from 2 s (6×6×6 k-mesh, bands at 45 k-points) to 9 s (65 k-points, bands at 5 k-points) on 4 vCPUs, summing to 29 s.", "r²SCAN+rVV10 single point with band energies (130 atoms, 1 k-point, bands at 5 k-points): 6.6 min on 16 vCPUs (AMD EPYC).", "The learned potential PET-MAD, relaxations of the shaken end members, with the choice of their supercell (130 atoms): 2.2 min on 4 vCPUs (AMD EPYC).", "HSE06 single point with band energies, 4 runs (2 atoms, bands at 5 k-points): from 7 s (6×6×6 k-mesh) to 34 s (7×7×7 k-mesh) on 16 vCPUs (AMD EPYC), summing to 81 s.", "icet and the learned potential PET-MAD, search for a special quasirandom structure, and its relaxation to start DFT from (130 atoms): 67 s on 4 vCPUs (AMD EPYC).", "r²SCAN+rVV10+SOC single point with band energies, 2 runs (2 atoms, 65 k-points, bands at 5 k-points): 17 to 19 s each on 4 vCPUs (Intel Xeon).", "HSE06 single point with unfolded bands (130 atoms, 1 k-point, bands at 2 k-points): 71 min on 32 vCPUs (AMD EPYC).", "Together these used 45 vCPU-hours.", "Its runs, timed or not, include those on its pure end members."]}}